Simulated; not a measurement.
{"formula": "CsAg3S2", "space_group": "C2/m", "property": "Bader charges", "method": {"name": "r²SCAN, with Bader's analysis of the density", "program": "our DFT code", "known_error": "In our tests on over 100 crystals, our DFT code's and VASP's mean charges of an element differed by 0.01 e in the median, and by about 0.3 e at most, in perchlorates, where our DFT code's match a calculation with all the electrons."}, "notes": ["A Bader charge is not an oxidation state: in a salt it's usually smaller, and in an alloy it also counts how the atoms share the space.", "Our own script averages the atoms' charges, and gives any maximum of the density on a bond between two like atoms of a non-metal or metalloid to those atoms.", "The remaining notes are on the crystal's structure and ground state.", "A real form can lie above another if it is made at high pressure or temperature. DFT can also misrank two forms, as r²SCAN puts rutile above anatase, and hcp Co above bcc.", "r²SCAN puts Cu's and Ag's filled d levels too high, so such a compound's gap is typically 0.6 to 1.1 eV too narrow, and can close."], "values": {"mean_charges_e": {"Cs": 0.8, "Ag": 0.31, "S": -0.87}, "mean_basin_volumes_Å3": {"Cs": 36.7, "Ag": 19.3, "S": 26.0}}, "structure": {"cell": {"a": 16.147, "b": 4.325, "c": 9.118, "beta": 112.88}, "sites": [["Cs", "4i", 0.1343, 0, 0.0414], ["Ag", "4i", 0.0601, 0, 0.4056], ["Ag", "4i", 0.3104, 0, 0.5824], ["Ag", "4i", 0.4053, 0, 0.3561], ["S", "4i", 0.1918, 0, 0.689], ["S", "4i", 0.4769, 0, 0.7631]], "relaxed_in": "r²SCAN", "starting_structure": "a measured one from the Crystallography Open Database"}, "ground_state": {"method": "r²SCAN", "program": "our DFT code", "energy_above_hull_meV_per_atom": 21, "magnetic_order": "none"}, "notes_on_the_results": {"notes": ["The remaining notes are on the crystal's structure and ground state.", "The crystal lies 21 meV per atom above another structure of this formula, one built by analogy with a form of CsAu₃S₂, in space group P-3m1."]}, "run_times": {"this_property": ["Our DFT code, r²SCAN single point with Bader charges (12 atoms, 144 k-points): 51 s on 4 vCPUs (AMD EPYC)."]}}